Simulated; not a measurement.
{"formula": "VRhPdAu", "space_group": "P4mm", "property": "plasma frequency and Fermi velocity", "method": {"name": "r²SCAN", "program": "The DFT code and BoltzTraP2 26.3.1", "known_error": "In our tests on 28 metals, its plasma frequencies missed the measured ones by 13% in the median and were mostly too high, most of all in the magnets Fe and FeSn, at 1.7 and 2.6 times the measured."}, "notes": ["BoltzTraP2 interpolated the bands from 429 irreducible k-points. The sums over the Fermi surface are at 300 K, without spin–orbit coupling. The plasma frequency is Drude's, unscreened. All electrons are taken to have one mean free path λ, which isn't calculated. Correlations that make electrons heavier are left out.", "These are the figures of the magnetic order that is given, and can change much with that order.", "The remaining notes are on the crystal's structure and ground state.", "r²SCAN can give a metal moments that are too large, or that the real one lacks, and can choose the wrong order."], "caution": "The crystal's structure or ground state is in some doubt; see the notes after the results.", "structure": {"cell": {"a": 2.794, "c": 7.676}, "sites": [["V", "1a", 0, 0, 0], ["Rh", "1b", 0.5, 0.5, 0.2061], ["Pd", "1b", 0.5, 0.5, 0.7611], ["Au", "1a", 0, 0, 0.4851]], "relaxed_in": "r²SCAN", "starting_structure": "a calculated one from the Alexandria database"}, "values": {"plasma_frequency_eV": 5.19, "rms_fermi_velocity_1e5_m_per_s": 4.79, "resistivity_times_mean_free_path_1e-16_ohm_m2": 9.24, "lowest_plasma_frequency_eV": 2.93, "highest_plasma_frequency_eV": 6.01, "resistivity_times_mean_free_path_along_best_axis_1e-16_ohm_m2": 6.99, "resistivity_times_mean_free_path_along_worst_axis_1e-16_ohm_m2": 25.8}, "ground_state": {"method": "r²SCAN", "program": "dft", "energy_above_hull_meV_per_atom": 48, "magnetic_order": "antiferromagnetic", "kind_of_order_is_decided_in_this_method": false}, "notes_on_the_results": {"notes": ["The plasma frequency is 6.01 eV in the ab plane and 2.93 along c, with a root mean square of 5.19. On their own k-mesh, these sums have 0.67 states per eV and atom at the Fermi level.", "The resistivity times λ is 6.99 × 10⁻¹⁶ Ω m² in the ab plane and 25.8 along c, with a harmonic mean of 9.24.", "The remaining notes are on the crystal's structure and ground state.", "The magnetic order is undecided, since the lowest states are too close to rank with confidence."]}, "run_times": {"this_property": ["r²SCAN single point with band energies, 5 runs (8 atoms, 1,728 k-points, spin-polarised): from 29 s (bands at 77 k-points) to 49 s (bands at 320 k-points) on 16 vCPUs (AMD EPYC), summing to 3.5 min.", "BoltzTraP2, band interpolation and Boltzmann transport, 3 runs (8 atoms, 26 bands): from 14 s (77 irreducible k-points) to 18 s (429 irreducible k-points) on 4 vCPUs (AMD EPYC), summing to 48 s.", "Together these used 59 vCPU-minutes."]}}